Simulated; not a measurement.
{"formula": "NaMoO3F", "space_group": "P2_1/m", "property": "relaxed structure and formation energy", "method": {"name": "r²SCAN", "program": "dft", "known_error": "On oxides and halides in our tests, it missed measured formation enthalpies by 0.07 eV per atom and volumes by 1% on average. Its competing phases and elements may have used any of our builds. Put on one zero, their energies agreed within 0.13 meV per atom in nine of ten, but about one magnetic run in fifty ended in another state."}, "notes": ["A learned potential took the relaxation's first steps, and DFT finished it. No distortion of lower symmetry was looked for, except any that an order of spins or orbitals brings, so the crystal may be unstable against one.", "The hull is built from a list of measured and predicted phases of these elements, in the same method. Most of those were relaxed by a learned potential and then loosely by DFT, which in a few left the potential's cell as it was.", "In our tests the cohesive energies of 22 transition metals missed by 0.4 eV per atom on average, and a compound carries its elements' errors in proportion.", "A label such as O1 counts that element's sites, in the structure's order.", "The formation energy is relative to bcc Na, bcc Mo, O₂ molecules and F₂ molecules.", "Our list of phases has no other structure of this formula, so none was compared.", "The relaxed crystal is itself among the listed phases, one from the Materials Project.", "In a wide-gap oxide of Ti, V, Nb, Ta, Mo or W, the gap in r²SCAN is typically 0 to 15% below the measured edge of absorption, by our tests."], "values": {"formation_energy_eV_per_atom": -2.39, "energy_above_hull_meV_per_atom": 0, "cohesive_energy_eV_per_atom": 5.07, "band_gap_eV": 3.66, "gap_is_direct": false, "least_direct_gap_eV": 3.68, "density_g_per_cm3": 3.83, "volume_Å3_per_atom": 13.45, "magnetic_order": "none", "dimensions_of_bonding": 3, "is_polar": false, "nearest_neighbours_Å": {"Mo–O": 1.69, "Mo–F": 2.12, "Na–F": 2.3}, "neighbours": {"Na": "3 F (1 at 2.30 and 2 at 2.32 Å) and 3 O (1 at 2.33 and 2 at 2.44 Å) [NaF₃O₃ octahedron, angles 78 to 105°; 1 more O at 3.13 Å]", "Mo": "5 O (2 at 1.69 to 1.72, 2 at 1.94 and 1 at 2.41 Å, the nearest two 103° apart) and 1 F at 2.12 Å [MoO₅F octahedron, uneven bonds, angles 73 to 105°]", "O1": "1 Mo at 1.69 Å and 1 Na at 2.33 Å", "O2": "3 Mo (2 at 1.94 and 1 at 2.41 Å, the nearest two 143° apart)", "O3": "1 Mo at 1.72 Å and 2 Na at 2.44 Å", "F": "1 Mo at 2.12 Å and 3 Na (1 at 2.30 and 2 at 2.32 Å)"}, "shortest_distances_of_other_pairs_Å": {"Na–Na": 3.31, "Mo–Mo": 3.5, "Na–Mo": 3.71}, "lowest_mixture_of_other_formulas": [{"formula": "Na3MoO3F3", "space_group": "R3", "share_of_atoms": 0.556, "formation_energy_eV_per_atom": -2.636, "structure_is_from": "the Materials Project"}, {"formula": "MoO3", "space_group": "P2_1/c", "share_of_atoms": 0.444, "formation_energy_eV_per_atom": -2.069, "structure_is_from": "the Materials Project"}], "energy_above_that_mixture_meV_per_atom": -5}, "structure": {"cell": {"a": 6.497, "b": 3.677, "c": 7.222, "beta": 110.73}, "sites": [["Na", "2e", 0.0989, 0.25, 0.2027], ["Mo", "2e", 0.3909, 0.25, 0.7807], ["O", "2e", 0.2045, 0.25, 0.547], ["O", "2e", 0.5953, 0.25, 0.1311], ["O", "2e", 0.6385, 0.25, 0.7445], ["F", "2e", 0.1331, 0.25, 0.8967]], "relaxed_in": "r²SCAN", "before_relaxation": {"source": "a calculated one from the Materials Project", "space_group": "P2_1/m", "cell": {"a": 6.658, "b": 3.761, "c": 7.313, "beta": 109.91}, "sites": [["Na", "2e", 0.0887, 0.25, 0.2049], ["Mo", "2e", 0.3969, 0.25, 0.786], ["O", "2e", 0.2093, 0.25, 0.5548], ["O", "2e", 0.5893, 0.25, 0.1275], ["O", "2e", 0.6379, 0.25, 0.7397], ["F", "2e", 0.1359, 0.25, 0.9003]]}}, "notes_on_the_results": {"notes": ["Through its 3 O and 3 F, Na shares edges with 4 Na, and corners with 6 Mo. Through its 5 O and 1 F, Mo shares edges with 2 Mo, and corners with 6 Na and 2 Mo (Mo–O–Mo 143°).", "The MoO₃ in the mixture lies 28 meV per atom below a measured form, which is in space group Pnma (COD 9014987).", "No moments survive from a start with parallel spins.", "The band gap is indirect, from the zone-boundary point k = (0.5, 0, 0) to a point near k = (0.47, 0.37, −0.5). The least direct gap lies at the zone-boundary point k = (0.5, 0, 0). Here k is in the reciprocal axes of the conventional cell."]}, "run_times": {"relaxation_and_ground_state": ["The learned potential PET-MAD, first guess at the structure, which DFT may not use (12 atoms): 12 s on 4 vCPUs (AMD EPYC).", "r²SCAN single point, 2 runs (12 atoms): 9 s (54 k-points, spin-polarised) and 10 s (240 k-points) on 4 vCPUs (AMD EPYC).", "r²SCAN relaxation (12 atoms, 54 k-points, 6 steps): 10 s on 4 vCPUs (AMD EPYC).", "r²SCAN single point with band energies (12 atoms, 54 k-points, bands at 136 k-points): 8 s on 16 vCPUs (AMD EPYC).", "r²SCAN single point with band energies, 2 runs (12 atoms, 54 k-points): 11 s (bands at 26 k-points) and 18 s (bands at 68 k-points) on 4 vCPUs (AMD EPYC).", "Together these used 6.8 vCPU-minutes."]}}